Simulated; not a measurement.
{"formula": "Li3SbSe4", "space_group": "I-42m", "property": "Bader charges", "method": {"name": "r²SCAN+rVV10, with Bader's analysis of the density", "program": "our DFT code", "known_error": "In our tests on over 100 crystals, our DFT code's and VASP's mean charges of an element differed by 0.01 e in the median, and by about 0.3 e at most, in perchlorates, where our DFT code's match a calculation with all the electrons."}, "notes": ["A Bader charge is not an oxidation state: in a salt it's usually smaller, and in an alloy it also counts how the atoms share the space.", "Our own script averages the atoms' charges, and gives any maximum of the density on a bond between two like atoms of a non-metal or metalloid to those atoms.", "The values leave out spin–orbit coupling.", "The remaining notes are on the crystal's structure and ground state.", "The gap in r²SCAN+rVV10 is typically 20 to 30% too narrow, by our tests.", "With spin–orbit coupling a gap in r²SCAN+rVV10 is usually too narrow, so it needn't be nearer the real one than the gap without."], "values": {"mean_charges_e": {"Li": 0.88, "Sb": 1.26, "Se": -0.97}, "mean_basin_volumes_Å3": {"Li": 3.8, "Sb": 22.6, "Se": 41.2}}, "structure": {"cell": {"a": 5.933, "c": 11.286}, "sites": [["Li", "2a", 0, 0, 0], ["Li", "4d", 0, 0.5, 0.25], ["Sb", "2b", 0, 0, 0.5], ["Se", "8i", 0.2417, 0.2417, 0.3713]], "relaxed_in": "r²SCAN+rVV10", "starting_structure": "a calculated one, made by putting other elements into a structure from the Materials Project or the Crystallography Open Database and relaxing it with the learned potential PET-OMat"}, "ground_state": {"method": "r²SCAN+rVV10", "program": "our DFT code", "energy_above_hull_meV_per_atom": 14, "magnetic_order": "none"}, "run_times": {"this_property": ["Our DFT code, r²SCAN+rVV10 single point with Bader charges (8 atoms, 200 k-points): 28 s on 4 vCPUs (Intel Xeon)."]}}